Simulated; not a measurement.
{"formula": "Sr(BF4)3", "space_group": "P6_3/m", "property": "Bader charges", "method": {"name": "r²SCAN, with Bader's analysis of the density", "program": "our DFT code", "known_error": "In our tests on over 100 crystals, our DFT code's and VASP's mean charges of an element differed by 0.01 e in the median, and by about 0.3 e at most, in perchlorates, where our DFT code's match a calculation with all the electrons."}, "notes": ["Sites are numbered by element in the order of the structure's list, and are given only where an element's atoms differ by 0.05 e or more.", "A Bader charge is not an oxidation state: in a salt it's usually smaller, and in an alloy it also counts how the atoms share the space.", "Our own script averages the atoms' charges, and gives any maximum of the density on a bond between two like atoms of a non-metal or metalloid to those atoms.", "Electrons between the atoms, as in an electride, count as an atom's unless the density has a maximum there.", "The remaining notes are on the crystal's structure and ground state.", "Without a U, r²SCAN can turn an insulating oxide or halide with moments into a metal.", "r²SCAN can give a metal moments that are too large, or that the real one lacks, and can choose the wrong order."], "caution": "The crystal's structure or ground state is in some doubt; see the notes after the results.", "structure": {"cell": {"a": 9.129, "c": 6.111}, "sites": [["Sr", "2c", "1/3", "2/3", 0.25], ["B", "6h", 0.3926, 0.099, 0.25], ["F", "6h", 0.021, 0.4657, 0.25], ["F", "6h", 0.2182, 0.023, 0.25], ["F", "12i", 0.2016, 0.7457, 0.5629]], "relaxed_in": "r²SCAN", "starting_structure": "a calculated one from the Alexandria database"}, "values": {"mean_charges_e": {"Sr": 1.8, "B": 2.52, "F": -0.78}, "charges_of_unlike_sites_e": {"F1": -0.85, "F2": -0.69, "F3": -0.79}, "mean_basin_volumes_Å3": {"Sr": 16.1, "B": 1.0, "F": 15.4}}, "ground_state": {"method": "r²SCAN", "program": "our DFT code", "energy_above_hull_meV_per_atom": 53, "magnetic_order": "ferromagnetic", "kind_of_order_is_decided_in_this_method": false}, "notes_on_the_results": {"notes": ["The basins leave out 8% of the cell, where the density is under 0.001 electrons per bohr³.", "The remaining notes are on the crystal's structure and ground state.", "The magnetic order is undecided, since a rougher run with opposed spins, which are slight within the atomic spheres, ended near or below parallel spins and wasn't followed up.", "The ground state's Fermi level lies less than 0.1 eV below a gap of about 9.5 eV, with 2 holes between them for every 32 atoms."]}, "run_times": {"this_property": ["Our DFT code, r²SCAN single point with Bader charges (32 atoms, 288 k-points, spin-polarised): 67 s on 16 vCPUs (AMD EPYC)."]}}